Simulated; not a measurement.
{"formula": "VRhGa2", "space_group": "Fm-3m", "property": "magnetocrystalline anisotropy and orbital moments", "method": {"name": "r²SCAN with spin–orbit coupling, by second variation with a local stand-in for r²SCAN's exchange–correlation kernel in the spins' response", "program": "dft", "known_error": "We haven't tested its orbital moments against measurements."}, "notes": ["Orbital moments are means over a site's atoms, within atomic spheres, in second variation, and positive where parallel to the atom's spin.", "The finest k-mesh has 729 points, with 44 empty bands and a smearing of 0.1 eV.", "The remaining notes are on the crystal's structure and ground state.", "r²SCAN can give a metal moments that are too large, or that the real one lacks, and can choose the wrong order."], "structure": {"cell": {"a": 6.078}, "sites": [["V", "4a", 0, 0, 0], ["Rh", "4b", 0.5, 0.5, 0.5], ["Ga", "8c", 0.25, 0.25, 0.25]], "relaxed_in": "r²SCAN", "starting_structure": "a calculated one from the Alexandria database"}, "values": {"anisotropy_constant_MJ_per_m3": null, "spin_magnetisation_T": 0.54, "orbital_moments_μB": {"spins along a": {"V": -0.006, "Rh": 0.008}}}, "ground_state": {"method": "r²SCAN", "program": "dft", "energy_above_hull_meV_per_atom": 21, "magnetic_order": "ferromagnetic"}, "notes_on_the_results": {"notes": ["Spin–orbit coupling is added to the collinear state by second variation. In r²SCAN the spin moments within atomic spheres are V 2.19, Rh 0.15 μB.", "The crystal and its order are cubic, so to second order in the coupling no direction is favoured. The fourth-order constant that is left isn't calculated. In a metal it is usually some hundredths of a MJ/m³, but can be much more where an atom has a large orbital moment."]}, "run_times": {"this_property": ["r²SCAN single point with force-theorem magnetic anisotropy (4 atoms, 9×9×9 k-mesh, spin-polarised): 22 s on 4 vCPUs (Intel Xeon)."]}}